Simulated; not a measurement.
{"material": "bilayer SnS", "family": "bilayers of layered halides, oxides and other crystals", "design": {"layer": "SnS"}, "joint": "bilayer SnS", "method": "Two layers in vacuum, at 0 K, with their atoms and lattice relaxed in r²SCAN+rVV10 (PAW, 500 eV, and 700 eV for the lattice). They are also pressed up to 1.2 Å closer and relaxed again, and the lower minimum is kept. Stiffnesses are those between the layers' centres of mass, with each plane of atoms free to move as a whole, and that for shear is the mean of two directions. The parted layers keep the joint's lattice. Where a crystal has two unlike gaps that alternate, only one is calculated. Band gaps are found on a k-mesh, where any spin–orbit shift is r²SCAN's, and any shift to HSE06 is interpolated from a mesh that may be coarser. Energies and forces have no spin–orbit coupling or dipole correction. No other stacking, magnetic order or charge-density wave is sought.", "check_against_measurements": {"summary": "The gap was compared with those of 43 bulk crystals (Crystallography Open Database), 36 of them with halogens outermost. On the 40 that gave a value it was 0.02 Å too wide on average, and 0.11 Å off in a change between two of them, against 1.0 Å for predicting none. Only three had gaps under 2 Å, which came out about 0.16 Å too narrow, and without them the error is 0.09 Å against 0.46. All but one had at most 8 atoms in a layer's cell, as only half of the list does. The comparison leaves out hydroxides, which are unchecked, and five layers with pnictogens outermost that had been compared earlier, one of which was 1.1 Å wider than its bulk crystal. The stiffnesses were compared with 13 crystals' each, nearly all from a bulk crystal's elastic constants or vibrations, which needn't be a bilayer's. A change in the shear stiffness was off by a factor of 2.3, against 2.7 for predicting none, and one in the normal stiffness by a factor of 2.6, which is no better than predicting none. Without that same pnictogen the factors are 1.5 and 1.9. The work of separation is unchecked.", "properties": {"gap between the layers": {"bar": "met", "least_change_taken_as_resolved": "0.35 Å"}}, "failed": {"normal stiffness": "an error in a change of 0.96 in the logarithm, against a bar of 0.25 and 0.88 for predicting no change"}}, "start": "The layers began as they lie in a measured crystal, of space group 62 (the Crystallography Open Database's entry 8104281; Zeitschrift für Kristallographie 148, 295, 1978). Their gap began at 2.67 Å. Once relaxed, they were pressed 1.0 Å closer and relaxed again, which led to the same energy, within 0.002 J/m².", "spins": "The calculation has no spin polarisation.", "k_mesh": [14, 12], "values": {"normal_stiffness_GPa_per_nm": 86.8, "breathing_mode_per_cm": 41.2, "breathing_mode_share_of_rigid_motion": 0.97, "shear_stiffness_GPa_per_nm": 50.6, "shear_modes_per_cm": [29.4, 32.3], "gap_between_outermost_nuclei_angstrom": 2.688, "nearest_atoms": "S–Sn", "nearest_distance_angstrom": 3.47, "work_of_separation_J_per_m2": 0.482, "rigid_pull_angstrom_and_J_per_m2": [[-0.3585, 0.0845], [-0.1785, 0.0175], [0.0015, 0.0], [0.1815, 0.0127], [0.3615, 0.0425], [0.5415, 0.0812], [0.7215, 0.1233], [0.9015, 0.1655], [1.0815, 0.2056]], "one_layer_as_it_lies_in_the_joint": {"method": "HSE06 plus r²SCAN's spin–orbit shift", "band_gap_eV": 2.14}, "bilayer": {"method": "HSE06 plus r²SCAN's spin–orbit shift", "band_gap_eV": 1.5}}, "structure_before_relaxing": {"lattice_angstrom": [[3.987, 0.0, 0.0], [0.0, 4.334, 0.0], [0.0, 0.0, 22.68]], "symbols": ["Sn", "S", "S", "Sn", "Sn", "S", "S", "Sn"], "positions_angstrom": [[2.99, 3.815, 7.077], [0.997, 2.077, 7.411], [2.99, 4.244, 9.669], [0.997, 1.648, 10.003], [0.997, 0.519, 15.603], [0.997, 0.09, 13.011], [2.99, 2.257, 15.269], [2.99, 2.686, 12.677]], "layer": [0, 0, 0, 0, 1, 1, 1, 1]}, "structure": {"lattice_angstrom": [[3.9644, 0.0, 0.0], [0.0, 4.3943, 0.0], [0.0, 0.0, 22.68]], "symbols": ["Sn", "S", "S", "Sn", "Sn", "S", "S", "Sn"], "positions_angstrom": [[2.973, 3.899, 7.079], [0.991, 2.161, 7.438], [2.973, 4.352, 9.632], [0.991, 1.692, 9.995], [0.991, 0.495, 15.599], [0.991, 0.042, 13.046], [2.973, 2.234, 15.24], [2.973, 2.702, 12.683]], "layer": [0, 0, 0, 0, 1, 1, 1, 1]}, "run_times": ["r²SCAN+rVV10 relaxation of the lattice in the DFT code, 2 runs (8 atoms): 46 to 74 s each on 16 vCPUs (AMD EPYC).", "r²SCAN+rVV10 relaxation (8 atoms): 8 s on 16 vCPUs (AMD EPYC).", "r²SCAN+rVV10 relaxation, 2 runs (4 atoms): 73 s each on 4 vCPUs (AMD EPYC).", "r²SCAN+rVV10 single points, 6 runs (8 atoms): 69 to 137 s each on 16 vCPUs (AMD EPYC, Intel Xeon).", "r²SCAN+rVV10 band edges, 4 runs (4 to 8 atoms): 4 to 18 s each on 16 vCPUs (AMD EPYC, Intel Xeon).", "r²SCAN spin–orbit band edges, 2 runs (4 to 8 atoms): 22 to 35 s each on 16 vCPUs (AMD EPYC).", "HSE06 band edges, 2 runs (4 to 8 atoms): 37 to 96 s each on 16 vCPUs (AMD EPYC, Intel Xeon)."]}